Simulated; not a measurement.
{"formula": "BaPd2PtGa4", "space_group": "R-3m", "property": "relaxed structure and formation energy", "method": {"name": "r²SCAN", "program": "our DFT code", "known_error": "On alloys and other crystals with few anions or none in our tests, it missed measured formation enthalpies by 0.05 eV per atom and volumes by 1.5% on average. Its competing phases and elements may have used any of our builds. Put on one zero, their energies agreed within 0.13 meV per atom in nine of ten, but about one magnetic run in fifty ended in another state."}, "notes": ["A learned potential took the relaxation's first steps, and DFT finished it. No distortion of lower symmetry was looked for, except any that an order of spins or orbitals brings, so the crystal may be unstable against one.", "The values with spin–orbit coupling rest on a further run, with no atom moved. All the others leave it out. In our tests on six compounds, our DFT code and VASP differed by 0.01 eV per atom on average in the coupling's effect on the formation energy.", "The hull is built from a list of measured and predicted phases of these elements, in the same method. Most of those were relaxed by a learned potential and then loosely by DFT, which in a few left the potential's cell as it was.", "In our tests the cohesive energies of 22 transition metals missed by 0.4 eV per atom on average, and a compound carries its elements' errors in proportion.", "The states at the Fermi level are averaged over about 0.1 eV.", "A label such as Ga1 counts that element's sites, in the structure's order.", "The formation energy is relative to bcc Ba, fcc Pd (ferromagnetic in r²SCAN, unlike the real metal; the moments lower that metal by about 10 meV per Pd atom), fcc Pt and α-Ga.", "Our list of phases has no other structure of this formula, so none was compared."], "structure": {"cell": {"a": 4.3, "c": 29.509}, "sites": [["Ba", "3a", 0, 0, 0], ["Pd", "6c", 0, 0, 0.2273], ["Pt", "3b", 0, 0, 0.5], ["Ga", "6c", 0, 0, 0.1342], ["Ga", "6c", 0, 0, 0.4101]], "relaxed_in": "r²SCAN", "before_relaxation": {"source": "a calculated one from the Alexandria database", "space_group": "R-3m", "cell": {"a": 4.352, "c": 29.453}, "sites": [["Ba", "3a", 0, 0, 0], ["Pd", "6c", 0, 0, 0.2287], ["Pt", "3b", 0, 0, 0.5], ["Ga", "6c", 0, 0, 0.1343], ["Ga", "6c", 0, 0, 0.409]]}}, "values": {"formation_energy_eV_per_atom": -0.622, "energy_above_hull_meV_per_atom": 108, "cohesive_energy_eV_per_atom": 4.03, "band_gap_eV": 0.0, "states_at_fermi_level_per_eV_per_atom": 0.32, "unenhanced_sommerfeld_coefficient_mJ_per_K2_per_mol_of_atoms": 0.75, "density_g_per_cm3": 8.69, "volume_Å3_per_atom": 19.68, "magnetic_order": "none", "formation_energy_with_spin_orbit_eV_per_atom": -0.612, "band_gap_with_spin_orbit_eV": 0.0, "states_at_fermi_level_with_spin_orbit_per_eV_per_atom": 0.32, "dimensions_of_bonding": 3, "is_polar": false, "nearest_neighbours_Å": {"Pd–Ga": 2.62, "Pt–Ga": 2.65, "Ba–Ga": 3.36}, "neighbours": {"Ba": "6 Ga at 3.36 Å [octahedron, angles 80 to 100°]", "Pd": "7 Ga (3 at 2.62, 3 at 2.63 and 1 at 2.75 Å) and 3 Pt at 3.06 Å", "Pt": "8 Ga (2 at 2.65 and 6 at 2.66 Å) and 6 Pd at 3.06 Å", "Ga1": "4 Pd (3 at 2.62 and 1 at 2.75 Å), 3 Pt at 2.66 Å and 3 Ga at 3.00 Å", "Ga2": "3 Pd at 2.63 Å, 1 Pt at 2.65 Å, 3 Ga at 3.00 Å and 3 Ba at 3.36 Å"}, "shortest_distances_of_other_pairs_Å": {"Ba–Pd": 3.99}, "lowest_mixture_of_other_formulas": [{"formula": "BaPd2Ga3", "space_group": "Cmcm", "share_of_atoms": 0.375, "formation_energy_eV_per_atom": -0.683, "structure_is_from": "Alexandria"}, {"formula": "PdGa", "space_group": "P2_13", "share_of_atoms": 0.25, "formation_energy_eV_per_atom": -0.656, "structure_is_from": "the Materials Project"}, {"formula": "BaPt2Ga4", "space_group": "Pnma", "share_of_atoms": 0.219, "formation_energy_eV_per_atom": -0.76, "structure_is_by_analogy": true}, {"formula": "BaPt2Ga2", "space_group": "P2_1/c", "share_of_atoms": 0.156, "formation_energy_eV_per_atom": -0.92, "structure_is_from": "the Materials Project"}], "energy_above_that_mixture_meV_per_atom": 108}, "notes_on_the_results": {"notes": ["No lower state came from starting with parallel spins."]}, "run_times": {"relaxation_and_ground_state": ["The learned potential PET-MAD, first guess at the structure, which DFT may not use (8 atoms): 12 s on 4 vCPUs (AMD EPYC).", "Our DFT code, r²SCAN single point, 5 runs (8 atoms): from 10 s (256 k-points, light settings) to 38 s (256 k-points, spin-polarised, light settings) on 4 vCPUs (Intel Xeon), summing to 1.7 min.", "Our DFT code, r²SCAN relaxation (8 atoms, 338 k-points, 5 steps): 7 s on 16 vCPUs (AMD EPYC).", "Our DFT code, r²SCAN single point with band energies (8 atoms, 392 k-points, bands at 156 k-points): 10 s on 16 vCPUs (AMD EPYC).", "Our DFT code, r²SCAN single point with density of states (8 atoms, 121 k-points, 968-point k-mesh for the density of states): 16 s on 4 vCPUs (Intel Xeon).", "Our DFT code, r²SCAN+SOC single point with density of states (8 atoms, 121 k-points, 968-point k-mesh for the density of states): 28 s on 16 vCPUs (Intel Xeon).", "Together these used 21 vCPU-minutes."]}}